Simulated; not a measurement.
{"formula": "Ba3WO6", "space_group": "P-1", "property": "Pockels effect", "method": {"name": "the symmetry of the structure as r²SCAN relaxed it, within 0.03 Å", "program": "dft", "known_error": "It is exact for that structure, but the relaxation can lose a weak distortion, and can't find one that the starting structure's symmetry forbids."}, "notes": ["The values leave out spin–orbit coupling.", "The remaining notes are on the crystal's structure and ground state.", "In a wide-gap oxide of Ti, V, Nb, Ta, Mo or W, the gap in r²SCAN is typically 0 to 15% below the measured edge of absorption, by our tests."], "structure": {"cell": {"a": 6.063, "b": 6.54, "c": 8.786, "alpha": 93.57, "beta": 90.07, "gamma": 90.28}, "sites": [["Ba", "2i", 0.2461, 0.2056, 0.2422], ["Ba", "2i", 0.2461, 0.7226, 0.4989], ["Ba", "2i", 0.2488, 0.6782, 0.0348], ["W", "2i", 0.2541, 0.2776, 0.7358], ["O", "2i", 0.0042, 0.4679, 0.7291], ["O", "2i", 0.069, 0.0519, 0.6858], ["O", "2i", 0.1975, 0.2668, 0.9531], ["O", "2i", 0.3074, 0.3223, 0.5255], ["O", "2i", 0.4427, 0.5228, 0.7912], ["O", "2i", 0.4832, 0.8803, 0.2571]], "relaxed_in": "r²SCAN", "starting_structure": "a calculated one from the Materials Project"}, "values": {"largest_r_pm_per_V": 0.0, "largest_n3r_pm_per_V": 0.0, "largest_n3r_over_the_permittivity_along_the_field_pm_per_V": 0.0}, "ground_state": {"method": "r²SCAN", "program": "dft", "energy_above_hull_meV_per_atom": 37, "magnetic_order": "none"}, "notes_on_the_results": {"notes": ["It is zero, since the crystal has an inversion centre.", "The remaining notes are on the crystal's structure and ground state.", "The crystal's relaxation began in space group P1 with 20 atoms in the primitive cell, and ended within 0.03 Å of the higher symmetry of space group P-1.", "The crystal lies 37 meV per atom above another structure of this formula, one built by analogy with a form of Sr₃WO₆, in space group P1."]}}